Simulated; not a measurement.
{"formula": "Ba2Cu2Te2S", "space_group": "C2/m", "property": "dielectric response", "method": {"name": "r²SCAN perturbation theory for the field, and r²SCAN+rVV10 finite displacements for the vibrations, at 0 K", "program": "dft", "known_error": "In our tests against measurements, in r²SCAN, electronic permittivities over 5, in transition metals' compounds, were typically 16% too high (12 crystals), and static ones under 20 in those compounds were 13% off (10, mostly measured at room temperature)."}, "notes": ["In our tests on crystals that have gaps under 1.5 eV and no Pb or Bi, the electronic permittivity was up to 40% off.", "Our six compounds of Cu had electronic permittivities 15 to 38% too high.", "The indices and the reflectance, at normal incidence, hold well below the gap and above the vibrations, and the polarisability is by Clausius and Mossotti's relation. A single permittivity is a mean over directions, and the single index and the reflectance follow from the mean electronic permittivity. The principal indices are listed lowest first, and the birefringence is their spread.", "Tensors have x along a and y in the plane of a and b, and a Born tensor is that of the atom at its site's listed position, with a row for each direction of the field.", "The listed frequencies are harmonic, at Γ and transverse, with each degenerate set given once. Stability away from Γ wasn't calculated.", "The values leave out spin–orbit coupling.", "The remaining notes are on the crystal's structure and ground state.", "r²SCAN+rVV10 puts Cu's and Ag's filled d levels too high, so such a compound's gap is typically 0.6 to 1.1 eV too narrow, and can close.", "With spin–orbit coupling a gap in r²SCAN+rVV10 is usually too narrow, so it needn't be nearer the real one than the gap without."], "caution": "Some of these results are doubtful; see the notes after them.", "structure": {"cell": {"a": 12.749, "b": 4.339, "c": 8.032, "beta": 121.05}, "sites": [["Ba", "4i", 0.4572, 0, 0.7068], ["Cu", "4i", 0.2044, 0, 0.0657], ["Te", "4i", 0.1868, 0, 0.7189], ["S", "2a", 0, 0, 0]], "relaxed_in": "r²SCAN+rVV10", "starting_structure": "a calculated one from the Alexandria database"}, "values": {"static_permittivity": 15.0, "electronic_permittivity": 7.86, "ionic_permittivity": 7.18, "refractive_index": 2.8, "principal_refractive_indices": [2.734, 2.813, 2.861], "birefringence": 0.127, "reflectance_below_the_gap": 0.225, "electronic_polarisability_Å3_per_formula_unit": 31.6, "static_permittivity_tensor": [[14.1, 0, -0.6], [0, 14.9, 0], [-0.6, 0, 16.1]], "electronic_permittivity_tensor": [[7.61, 0, -0.2], [0, 8.19, 0], [-0.2, 0, 7.77]], "born_charges_e": [{"site": "Ba", "mean": 2.91, "tensor": [[2.78, 0, -0.28], [0, 2.91, 0], [-0.11, 0, 3.06]]}, {"site": "Cu", "mean": 0.86, "tensor": [[0.85, 0, -0.05], [0, 1.0, 0], [-0.1, 0, 0.72]]}, {"site": "Te", "mean": -2.44, "tensor": [[-2.22, 0, 0.14], [0, -2.54, 0], [0.08, 0, -2.55]]}, {"site": "S", "mean": -2.67, "tensor": [[-2.81, 0, 0.39], [0, -2.74, 0], [0.28, 0, -2.45]]}], "infrared_active_frequencies_cm-1": [64, 68, 80, 106, 114, 130, 217, 226, 260], "permittivity_that_each_adds": [1.24, 0.56, 0.79, 1.62, 1.16, 0.62, 0.52, 0.36, 0.32], "other_optical_frequencies_cm-1": [37, 55, 77, 85, 97, 119, 123, 124, 136], "highest_polar_longitudinal_frequency_cm-1": 278}, "ground_state": {"method": "r²SCAN+rVV10", "program": "dft", "energy_above_hull_meV_per_atom": 31, "magnetic_order": "none"}, "notes_on_the_results": {"notes": ["The least direct gap is only 1.10 eV in r²SCAN+rVV10, whose gaps are usually too narrow, so the electronic permittivity and the figures that grow with it may be too large. In our tests r²SCAN's ε∞ was 7% above measurement in GaAs, but 29% in Cu₂O, whose band edge has d states.", "Of the 7.18 that the ions add to the mean permittivity, 1.62 comes from the vibration at 106 cm⁻¹ (kinetic energy 59% Te and 31% Ba), 1.24 from that at 64 cm⁻¹ (45% Ba, 34% Cu and 18% Te) and 1.16 from that at 114 cm⁻¹ (49% Cu and 47% Te). The polar vibrations' mean frequency, weighted by what each adds and taken over inverse squares, is 92 cm⁻¹.", "The lowest optical vibration's kinetic energy is 55% Cu and 45% Te, and the highest one's 91% S.", "The structure's symmetry forbids piezoelectricity."]}, "run_times": {"this_property": ["r²SCAN+rVV10 finite-difference Γ-point phonons with their ground state (7 atoms, 135 k-points): 83 s on 16 vCPUs (Intel Xeon).", "r²SCAN DFPT permittivity and Born charges with their ground state (7 atoms, 135 k-points, further k-points of its own for the field's response): 47 s on 16 vCPUs (AMD EPYC).", "Together these used 35 vCPU-minutes."]}}